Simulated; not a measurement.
{"formula": "Y5Pt2Sb", "space_group": "I4/mcm", "property": "plasma frequency and Fermi velocity", "method": {"name": "r²SCAN", "program": "The DFT code and BoltzTraP2 26.3.1", "known_error": "In our tests on 28 metals, its plasma frequencies missed the measured ones by 13% in the median and were mostly too high, most of all in the magnets Fe and FeSn, at 1.7 and 2.6 times the measured."}, "notes": ["BoltzTraP2 interpolated the bands from 851 irreducible k-points. The sums over the Fermi surface are at 300 K, without spin–orbit coupling. The plasma frequency is Drude's, unscreened. All electrons are taken to have one mean free path λ, which isn't calculated. Correlations that make electrons heavier are left out."], "structure": {"cell": {"a": 7.785, "c": 13.557}, "sites": [["Y", "4c", 0, 0, 0], ["Y", "16l", 0.1566, 0.6566, 0.1386], ["Pt", "8h", 0.3615, 0.8615, 0], ["Sb", "4a", 0, 0, 0.25]], "relaxed_in": "r²SCAN", "starting_structure": "a calculated one from the Materials Project"}, "values": {"plasma_frequency_eV": 1.88, "rms_fermi_velocity_1e5_m_per_s": 2.25, "resistivity_times_mean_free_path_1e-16_ohm_m2": 34.1, "lowest_plasma_frequency_eV": 1.81, "highest_plasma_frequency_eV": 2.01, "resistivity_times_mean_free_path_along_best_axis_1e-16_ohm_m2": 31.9, "resistivity_times_mean_free_path_along_worst_axis_1e-16_ohm_m2": 35.4}, "ground_state": {"method": "r²SCAN", "program": "dft", "energy_above_hull_meV_per_atom": 11, "magnetic_order": "none"}, "notes_on_the_results": {"notes": ["The plasma frequency is 1.81 eV in the ab plane and 2.01 along c, with a root mean square of 1.88. On their own k-mesh, these sums have 0.69 states per eV and atom at the Fermi level.", "The resistivity times λ is 35.4 × 10⁻¹⁶ Ω m² in the ab plane and 31.9 along c, with a harmonic mean of 34.1."]}, "run_times": {"this_property": ["r²SCAN single point with band energies, 9 runs (16 atoms, 5×5×5 k-mesh): from 12 s (bands at 27 k-points) to 79 s (bands at 851 k-points) on 16 vCPUs (AMD EPYC), summing to 5.4 min.", "BoltzTraP2, band interpolation and Boltzmann transport, 5 runs (16 atoms, 8 bands): from 2 s (27 irreducible k-points) to 7 s (851 irreducible k-points) on 4 vCPUs (Intel Xeon), summing to 16 s.", "Together these used 88 vCPU-minutes."]}}